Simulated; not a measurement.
{"formula": "Ba3WO6", "space_group": "Fm-3m", "property": "Seebeck coefficient against doping and temperature", "of": {"carriers": "holes"}, "method": {"name": "Boltzmann equation at a constant relaxation time, on r²SCAN's bands with spin–orbit coupling", "program": "The DFT code and BoltzTraP2 26.3.1"}, "notes": ["BoltzTraP2 interpolated the bands from 134 k-points that symmetry leaves distinct, and misses further points near the edges by about 1 meV.", "Each mass is that of one parabolic band with as many holes and the same conductivity or Seebeck coefficient.", "While one sign of carrier conducts, the coefficient depends on how the relaxation time changes with energy, and not on its length. The second set of values has scattering in proportion to the density of states, which in doped crystals missed measurements by more, nearly always falling short, and sometimes had the wrong sign.", "Doping only moves the Fermi level in the static crystal's bands, which is crude at 10²¹ per cm³. Phonon drag and polarons are left out, and whether the crystal can be so doped or so heated isn't calculated.", "The remaining notes are on the crystal's structure and ground state.", "A real form can lie above another if it is made at high pressure or temperature. DFT can also misrank two forms, as r²SCAN puts rutile above anatase, and hcp Co above bcc.", "In a wide-gap oxide of Ti, V, Nb, Ta, Mo or W, the gap in r²SCAN is typically 0 to 15% below the measured edge of absorption, by our tests."], "caution": "Some of these results are doubtful; see the notes after them.", "values": {"net_doping_per_cm3": [1e+18, 1e+19, 1e+20, 1e+21], "seebeck_coefficient_microvolt_per_K": {"300 K": [842, 643, 445, 246], "600 K": [888, 690, 491, 292], "900 K": [913, 715, 516, 317]}, "seebeck_coefficient_with_scattering_by_density_of_states_microvolt_per_K": {"300 K": [818, 620, 423, 233], "600 K": [883, 684, 486, 288], "900 K": [917, 719, 521, 322]}, "conductivity_over_relaxation_time_1e18_per_ohm_m_s": {"300 K": [0.0086, 0.086, 0.86, 8.7], "600 K": [0.008, 0.08, 0.8, 8.0], "900 K": [0.0073, 0.073, 0.73, 7.2]}, "fermi_level_below_the_valence_band_top_eV": {"300 K": [-0.19, -0.13, -0.07, 0.0], "600 K": [-0.42, -0.31, -0.19, -0.06], "900 K": [-0.68, -0.5, -0.32, -0.13]}, "conductivity_mass_in_electron_masses": {"300 K": [3.3, 3.3, 3.3, 3.2], "600 K": [3.5, 3.5, 3.5, 3.5], "900 K": [3.9, 3.9, 3.9, 3.9]}, "seebeck_mass_in_electron_masses": {"300 K": [15, 15, 15, 14], "600 K": [11, 11, 11, 10], "900 K": [8.6, 8.6, 8.6, 8.4]}, "highest_power_factor_over_relaxation_time_1e10_W_per_m_K2_s": {"300 K": 53, "600 K": 68, "900 K": 72}, "doping_at_that_power_factor_per_cm3": {"300 K": 1e+21, "600 K": 1e+21, "900 K": 1e+21}, "seebeck_coefficient_at_that_power_factor_microvolt_per_K": {"300 K": 246, "600 K": 292, "900 K": 317}, "gap_of_these_bands_eV": 3.13}, "structure": {"cell": {"a": 8.852}, "sites": [["Ba", "4a", 0, 0, 0], ["Ba", "8c", 0.25, 0.25, 0.25], ["W", "4b", 0.5, 0.5, 0.5], ["O", "24e", 0.2831, 0, 0]], "relaxed_in": "r²SCAN", "starting_structure": "a calculated one from the Materials Project"}, "ground_state": {"method": "r²SCAN", "program": "dft", "energy_above_hull_meV_per_atom": 106, "magnetic_order": "none"}, "notes_on_the_results": {"notes": ["The bands have a gap of 3.13 eV, against a gap of 3.14 eV without spin–orbit coupling.", "Within 0.3 eV of their top, the valence bands have maxima at Γ (one valley, shared by 2 bands), at X (3 valleys, 0.01 eV lower), at Γ (one valley, 0.02 eV lower), at W (6 valleys, 0.09 eV lower) and further off at other points. Valleys with a barrier of under 15 meV between them count as one.", "The highest power factor is sought among the dopings of 10¹⁷ to 10²¹ per cm³ that give the coefficient the carriers' own sign, and leave the Fermi level within 0.5 eV of the gap. At 300, 600 and 900 K it is still rising at one of those limits.", "The remaining notes are on the crystal's structure and ground state.", "The crystal lies 106 meV per atom above another structure of this formula, one built by analogy with a form of Sr₃WO₆, in space group P1."], "on_the_method": {"known_error": "In our only tests with gaps over 1 eV in r²SCAN, on three oxides and TiCoSb, whose gaps reach 2.2 eV, it fell short of all 14 measured coefficients, typically by a third."}}, "run_times": {"this_property": ["r²SCAN+SOC single point with band energies, 3 runs (10 atoms, 4×4×4 k-mesh): from 7 s (bands at 16 k-points) to 15 s (bands at 71 k-points) on 16 vCPUs (AMD EPYC), summing to 35 s.", "BoltzTraP2, band interpolation and Boltzmann transport (10 atoms, 12 bands, 134 irreducible k-points): 8 s on 4 vCPUs (AMD EPYC).", "BoltzTraP2, band interpolation and search for valleys (10 atoms, 12 bands, 134 irreducible k-points): 4 s on 4 vCPUs (AMD EPYC).", "Together these used 10 vCPU-minutes."]}}